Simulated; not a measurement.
{"formula": "Pd2TiSn", "space_group": "Fm-3m", "property": "vacancy", "of": {"defect": "Pd vacancy", "charge": 0}, "method": {"name": "r²SCAN supercell, relaxed in a fixed cell", "program": "dft", "known_error": "In 25 pure metals the vacancy's energy was 0.3 eV from the measured one on average and up to 1.1 eV off; no alloy or metallic compound was checked, and of magnetic compounds only two oxides, whose O vacancies were 0.3 and 0.9 eV too high."}, "notes": ["It is in a supercell of 64 atoms that repeats every 11.1 Å.", "In the compound the chemical potential of Pd is at most its element's, and wherever it is lower, the vacancy costs less by as much.", "The values leave out spin–orbit coupling."], "caution": "Some of these results are doubtful; see the notes after them.", "structure": {"cell": {"a": 6.418}, "sites": [["Pd", "8c", 0.25, 0.25, 0.25], ["Ti", "4a", 0, 0, 0], ["Sn", "4b", 0.5, 0.5, 0.5]], "relaxed_in": "r²SCAN", "starting_structure": "a calculated one from the Materials Cloud three-dimensional crystals database, as copied in the data set Massive Atomic Diversity"}, "values": {"formation_energy_with_its_atom_put_in_its_element_eV": 0.9, "the_same_with_no_atom_moved_eV": 1.2, "element_as": "fcc Pd (space group Fm-3m, ferromagnetic in r²SCAN, unlike the real metal; the moments lower that metal by about 10 meV per Pd atom)", "change_of_net_moment_muB": 0.0}, "ground_state": {"method": "r²SCAN", "program": "dft", "energy_above_hull_meV_per_atom": 25, "magnetic_order": "none"}, "notes_on_the_results": {"notes": ["Another defect let the crystal relax to a form that is 5 meV per atom lower, so the crystal may be unstable, though in a metal so small a gain may come from the sampling of k-points.", "Relaxing moves the nearest atoms: 4 Ti by 0.06 Å inwards; 4 Sn by 0.06 Å inwards; 6 Pd by 0.11 Å inwards.", "A learned potential (PET-OMat) gave DFT its first guess. It finds the crystal itself ready to distort, which may be its own error, so it didn't look for other minima, and one may be lower."]}, "run_times": {"this_property": ["The learned potential PET-OMat, relaxations of a supercell with a vacancy (63 atoms, 1 defect position): 21 s on 16 vCPUs (AMD EPYC).", "r²SCAN relaxation in a fixed cell, 2 runs (3×3×3 k-mesh): 62 s (64 atoms, 4 steps) and 3.5 min (63 atoms, 6 steps) on 4 vCPUs (Intel Xeon).", "r²SCAN single point, 6 runs: from 5 s (4 atoms, 3,456 k-points) to 9.8 min (64 atoms, 6×6×6 k-mesh) on 4 vCPUs, summing to 18 min.", "r²SCAN single point (63 atoms, 6×6×6 k-mesh): 6 s on one H100 GPU.", "Together these used 94 vCPU-minutes and 6 s of an H100.", "Its runs, timed or not, include those on the perfect crystal, but not any shared ones behind its element's energy."]}}